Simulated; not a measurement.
{"formula": "MnNi3Ge2", "space_group": "P6_3/mmc", "property": "plasma frequency and Fermi velocity", "method": {"name": "r²SCAN", "program": "The DFT code and BoltzTraP2 26.3.1", "known_error": "In our tests on 28 metals, its plasma frequencies missed the measured ones by 13% in the median and were mostly too high, most of all in the magnets Fe and FeSn, at 1.7 and 2.6 times the measured."}, "notes": ["BoltzTraP2 interpolated the bands from 280 irreducible k-points. The sums over the Fermi surface are at 300 K, without spin–orbit coupling. The plasma frequency is Drude's, unscreened. All electrons are taken to have one mean free path λ, which isn't calculated. Correlations that make electrons heavier are left out.", "These are the figures of the magnetic order that is given, and can change much with that order.", "The remaining notes are on the crystal's structure and ground state.", "r²SCAN can give a metal moments that are too large, or that the real one lacks, and can choose the wrong order."], "structure": {"cell": {"a": 4.012, "c": 10.658}, "sites": [["Mn", "2b", 0, 0, 0.25], ["Ni", "2a", 0, 0, 0], ["Ni", "4f", "1/3", "2/3", 0.1268], ["Ge", "4f", "1/3", "2/3", 0.6048]], "relaxed_in": "r²SCAN", "starting_structure": "a calculated one from the Alexandria database"}, "values": {"plasma_frequency_eV": 4.43, "rms_fermi_velocity_1e5_m_per_s": 3.96, "resistivity_times_mean_free_path_1e-16_ohm_m2": 11.2, "lowest_plasma_frequency_eV": 2.71, "highest_plasma_frequency_eV": 5.07, "resistivity_times_mean_free_path_along_best_axis_1e-16_ohm_m2": 9.13, "resistivity_times_mean_free_path_along_worst_axis_1e-16_ohm_m2": 20.4}, "ground_state": {"method": "r²SCAN", "program": "dft", "energy_above_hull_meV_per_atom": 29, "magnetic_order": "antiferromagnetic"}, "notes_on_the_results": {"notes": ["The plasma frequency is 5.07 eV in the ab plane and 2.71 along c, with a root mean square of 4.43. On their own k-mesh, these sums have 0.59 states per eV and atom at the Fermi level.", "The resistivity times λ is 9.13 × 10⁻¹⁶ Ω m² in the ab plane and 20.4 along c, with a harmonic mean of 11.2."]}, "run_times": {"this_property": ["r²SCAN single point with band energies, 5 runs (12 atoms, 720 k-points, spin-polarised): from 22 s (bands at 57 k-points) to 61 s (bands at 320 k-points) on 16 vCPUs (AMD EPYC), summing to 3.4 min.", "BoltzTraP2, band interpolation and Boltzmann transport, 3 runs (12 atoms, 18 bands): from 8 s (57 irreducible k-points) to 9 s (280 irreducible k-points) on 4 vCPUs (Intel Xeon), summing to 26 s.", "Together these used 55 vCPU-minutes."]}}